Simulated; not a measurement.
{"formula": "SmBS3", "space_group": "Pna2_1", "property": "Pockels effect", "method": {"name": "r²SCAN perturbation theory for χ⁽²⁾, the Raman tensors, the Born charges and the vibrations at Γ, in a clamped cell at 0 K and at low optical frequency", "program": "Our DFT code, with our own scripts for combining those by Veithen, Gonze and Ghosez's formula", "known_error": "In our tests on ten bulk crystals with gaps over 1.5 eV in r²SCAN, a main entry was typically 16% from the measured one and 0.6 to 1.3 times it, but three or four times off against films of AlN and GaN, and other entries were rougher."}, "notes": ["r is in Voigt's notation, with x, y and z along a, b and c. Symmetry gives the entries that aren't listed, and all change sign in the inverted crystal.", "Each largest value is over all polarisations of the light and directions of the field. The field's sense, which isn't given, is the one that makes r positive, and its parts' signs follow that.", "A field E changes the refractive index n by −n³rE/2.", "The tests that give the known error had no compound of Sm.", "The remaining notes are on the crystal's structure and ground state.", "Sm is calculated as trivalent, with its 4f electrons held in the core, so their moment and levels are left out. Its PAW file is pslibrary's, regenerated with an added f projector that was set by agreement with VASP.", "Sm's empty 4f level may really lie below the conduction band, and narrow the gap.", "The gap in r²SCAN is usually too narrow, unless a real 4f level lies inside it."], "structure": {"cell": {"a": 7.389, "b": 6.078, "c": 8.854}, "sites": [["Sm", "4a", 0.1177, 0.0619, 0], ["B", "4a", 0.1435, 0.5998, 0.1697], ["S", "4a", 0.0043, 0.3867, 0.5082], ["S", "4a", 0.1741, 0.8318, 0.2976], ["S", "4a", 0.2061, 0.8655, 0.6988]], "relaxed_in": "r²SCAN", "starting_structure": "a measured one from the Crystallography Open Database"}, "values": {"largest_r_pm_per_V": 4.18, "largest_n3r_pm_per_V": 67.4, "largest_n3r_over_the_permittivity_along_the_field_pm_per_V": 4.31, "of_the_largest_r": {"light_polarised": "at θ = 49° from z and φ = 90° from x", "field": "at θ = 78° from z and φ = 90° from x", "electrons_part_pm_per_V": 1.99, "ions_part_pm_per_V": 2.2, "clamped_permittivity_along_the_field": 16.4, "vibrations_that_give_most": [{"frequency_cm-1": 91, "part_pm_per_V": 1.03, "kinetic_energy": "59% on Sm and 39% on S"}, {"frequency_cm-1": 278, "part_pm_per_V": 0.4, "kinetic_energy": "94% on S"}]}, "of_the_largest_n3r_over_the_permittivity": {"light_polarised": "at θ = 66° from z and φ = 90° from x", "field": "at θ = 36° from z and φ = 90° from x", "refractive_index": 2.527, "r_pm_per_V": 3.69, "electrons_part_pm_per_V": 1.96, "ions_part_pm_per_V": 1.73, "clamped_permittivity_along_the_field": 13.8, "vibrations_that_give_most": [{"frequency_cm-1": 91, "part_pm_per_V": 0.46, "kinetic_energy": "59% on Sm and 39% on S"}, {"frequency_cm-1": 141, "part_pm_per_V": 0.27, "kinetic_energy": "67% on S and 25% on Sm"}]}, "r_pm_per_V": {"r42": -4.13, "r23": -3.25, "r33": 2.31, "r51": -0.11, "r13": 0.03}, "electrons_parts_pm_per_V": {"r42": -1.97, "r23": -1.96, "r33": 1.73, "r51": 0.43, "r13": 0.46}, "ions_parts_pm_per_V": {"r42": -2.16, "r23": -1.28, "r33": 0.58, "r51": -0.54, "r13": -0.44}, "refractive_indices_for_light_polarised": {"along a": 2.431, "along b": 2.527, "along c": 2.523}}, "ground_state": {"method": "r²SCAN", "program": "our DFT code", "energy_above_hull_meV_per_atom": 0, "magnetic_order_without_4f_moments": "none"}, "notes_on_the_results": {"notes": ["The electrons' response keeps r²SCAN's own gap, which is about 2.8 eV on its k-mesh, though a mesh can miss the band edges. The cell is clamped, as above its acoustic resonances, so the part that a piezoelectric strain adds is left out.", "The product n³r is largest for about the same light and field as r."]}, "run_times": {"this_property": ["Our DFT code, r²SCAN DFPT Raman tensors and χ⁽²⁾ with their ground state (20 atoms, 36 k-points, 144-point k-mesh for the field's response in a reduced basis): 12 min on 16 vCPUs (AMD EPYC).", "Our DFT code, r²SCAN DFPT Γ-point phonons, permittivity and Born charges with their ground state (20 atoms, 54 k-points, 96-point k-mesh for the field's response in a reduced basis): 15 min on 16 vCPUs (AMD EPYC).", "Together these used 7.1 vCPU-hours."]}}